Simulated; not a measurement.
{"material": "amorphous Hf₀.₅Si₀.₅O₁.₂₂N₀.₅₂ on Si", "family": "amorphous insulators on silicon, germanium and other cubic channels", "design": {"channel": "Si", "host": "Si", "guest": "Hf", "share": 0.5, "nitrogen": 0.3}, "what": "one periodic stack of amorphous Hf₀.₅Si₀.₅O₁.₂₂N₀.₅₂ and Si(001), with two interfaces", "formula": "Hf23N28O66Si111", "method": "A stack is periodic, with two abrupt interfaces on Si(001), and has no native oxide, interlayer, hydrogen or fixed charge. The insulator has just enough extra anions to take the electrons of the faces' cut bonds. The insulator was melted and quenched between the faces by the learned potential PET-MAD, with every mass set to 25 u, under restraints that keep the channel whole, its back bonds free of anions, the anions apart and the film unpolarised. Then r²SCAN relaxed it for up to about eight steps at one k-point, with the channel's inner planes held, and lined up the two sides by the potentials at their atoms. The insulator's edges are medians over 6 cells of the glass alone, which PET-MAD quenched and r²SCAN relaxed. They are from PBE0 with 1/ε∞ of exact exchange, in one snapshot of PET-MAD's zero-point and 300 K vibrations. The channel's edges are HSE06's at r²SCAN's lattice, with the valence edge raised as spin–orbit coupling raises r²SCAN's. The code is our DFT code, but for the channel's lattice and spin–orbit shift and the glass's ε∞, which are VASP's.", "check_against_measurements": {"summary": "This method failed its check, against internal photoemission from one group on 12 channels and photoemission from seven groups on silicon. Between channels, a change in the insulator's conduction edge over the channel's valence edge was 0.68 eV off (root mean square), where 0.5 was allowed and predicting no change gives 0.70. A change of insulator was 0.69 eV off for electrons, against 0.64, and 0.87 for holes, against 0.92. Without silica, both were about twice as far off as predicting no change. Against internal photoemission, the conduction edges of insulators other than silica lay 0.5 eV too low on silicon, on average, and 0.5 eV too high on germanium. Barriers for holes were 0.7 eV too high on average, and Al₂O₃'s and HfO₂'s on silicon 0.9 to 2.3 eV too high. Nine of the alloy channels weren't compared, SiGe among them. The channel's gap, which the barrier for electrons subtracts, is unchecked, as are the density, the permittivity and the bonds.", "properties": {}}, "caveats": ["The potential feels no long-range field, and it sets where the ions near the interface end up, and so the interface's dipole. Melting eight pairs again in r²SCAN moved their mean barriers by up to 0.7 eV, and the standard errors leave that out.", "A stack has a gap if r²SCAN gives it over 0.3 eV at its one k-point. The others are averaged in, and the mean is unsound if they are the majority.", "By our own rule, a cell is partly crystallised if its cations' strongest Bragg peak is over half a perfect crystal's. Glassy ones have 0.15 to 0.4 of it, and some lie between.", "The hybrid's gaps of these glasses can miss those of real films by about 2 eV either way. Silica's is 9.9 eV against a measured 8.9 (Afanas'ev and Stesmans, 2000)."], "against_photoemission": "This very pair wasn't compared. In the check's Si₀.₅₇Hf₀.₄₃O₁.₂₆N₀.₄₉ on Si, the insulator's conduction edge over the channel's valence edge is 0.38 eV above one group's measured value, and the barrier for holes is 0.60 eV above one group's measured value. Nitrogen moves the valence edge, and this design may miss by another amount.", "this_stack": {"electron_barrier_ev": 1.081, "hole_barrier_ev": 3.291, "r2scan_gap_at_one_k_point_ev": 1.076}, "mean_of_all_stacks": {"electron_barrier_ev": 1.507, "hole_barrier_ev": 2.865, "percent_with_a_gap": 80.0}, "partly_crystallised": false, "strongest_bragg_peak_of_the_cations": 0.202, "mean_atom_of_the_channel_faces": {"bonds_to_insulator_anions": 2.0, "bonds_to_insulator_cations": 0.125, "bonds_along_the_face": 0.0, "share_with_under_four_bonds": 0.0}, "largest_force_left_ev_angstrom": 0.083, "quench_ps": 13.8, "structure_from_learned_potential": {"lattice_angstrom": [[10.88, 0.0, 0.0], [0.0, 10.88, 0.0], [0.0, 0.0, 30.791]], "sites_fractional": [["Si", 0.028, 0.0276, 0.4421], ["Si", 0.2379, 0.2346, 0.4329], ["Si", 0.0118, 0.5138, 0.4396], ["Si", 0.223, 0.7209, 0.4444], ["Si", 0.5112, 0.0136, 0.435], ["Si", 0.7062, 0.2216, 0.4447], ["Si", 0.5352, 0.5194, 0.4452], ["Si", 0.7308, 0.7326, 0.4501], ["Si", 0.1209, 0.3767, 0.3945], ["Si", 0.3739, 0.1204, 0.3912], ["Si", 0.1254, 0.8732, 0.3999], ["Si", 0.3784, 0.6218, 0.4019], ["Si", 0.6255, 0.3736, 0.3978], ["Si", 0.8697, 0.1269, 0.4017], ["Si", 0.6322, 0.8706, 0.3985], ["Si", 0.8699, 0.6307, 0.4003], ["Si", 0.9925, 0.2482, 0.3538], ["Si", 0.2462, 0.9929, 0.3519], ["Si", 0.9971, 0.7514, 0.3548], ["Si", 0.2543, 0.5015, 0.3539], ["Si", 0.4999, 0.2537, 0.3522], ["Si", 0.7544, 0.998, 0.3546], ["Si", 0.4986, 0.7502, 0.3552], ["Si", 0.7515, 0.5002, 0.3545], ["Si", 0.125, 0.125, 0.3092], ["Si", 0.375, 0.375, 0.3092], ["Si", 0.125, 0.625, 0.3092], ["Si", 0.375, 0.875, 0.3092], ["Si", 0.625, 0.125, 0.3092], ["Si", 0.875, 0.375, 0.3092], ["Si", 0.625, 0.625, 0.3092], ["Si", 0.875, 0.875, 0.3092], ["Si", 0.0, 0.0, 0.265], ["Si", 0.25, 0.25, 0.265], ["Si", 0.0, 0.5, 0.265], ["Si", 0.25, 0.75, 0.265], ["Si", 0.5, 0.0, 0.265], ["Si", 0.75, 0.25, 0.265], ["Si", 0.5, 0.5, 0.265], ["Si", 0.75, 0.75, 0.265], ["Si", 0.125, 0.375, 0.2208], ["Si", 0.375, 0.125, 0.2208], ["Si", 0.125, 0.875, 0.2208], ["Si", 0.375, 0.625, 0.2208], ["Si", 0.625, 0.375, 0.2208], ["Si", 0.875, 0.125, 0.2208], ["Si", 0.625, 0.875, 0.2208], ["Si", 0.875, 0.625, 0.2208], ["Si", 0.0, 0.25, 0.1767], ["Si", 0.25, 0.0, 0.1767], ["Si", 0.0, 0.75, 0.1767], ["Si", 0.25, 0.5, 0.1767], ["Si", 0.5, 0.25, 0.1767], ["Si", 0.75, 0.0, 0.1767], ["Si", 0.5, 0.75, 0.1767], ["Si", 0.75, 0.5, 0.1767], ["Si", 0.125, 0.125, 0.1325], ["Si", 0.375, 0.375, 0.1325], ["Si", 0.125, 0.625, 0.1325], ["Si", 0.375, 0.875, 0.1325], ["Si", 0.625, 0.125, 0.1325], ["Si", 0.875, 0.375, 0.1325], ["Si", 0.625, 0.625, 0.1325], ["Si", 0.875, 0.875, 0.1325], ["Si", 0.0017, 0.0084, 0.0861], ["Si", 0.2506, 0.2409, 0.0842], ["Si", 0.0005, 0.5007, 0.0903], ["Si", 0.2498, 0.7547, 0.0853], ["Si", 0.4964, 0.0022, 0.0861], ["Si", 0.75, 0.2478, 0.0882], ["Si", 0.4961, 0.5044, 0.0874], ["Si", 0.7498, 0.7491, 0.0931], ["Si", 0.1181, 0.3779, 0.0445], ["Si", 0.3773, 0.114, 0.0344], ["Si", 0.1297, 0.8883, 0.0409], ["Si", 0.3803, 0.6359, 0.0392], ["Si", 0.6186, 0.3677, 0.0467], ["Si", 0.8784, 0.1385, 0.0397], ["Si", 0.6358, 0.8746, 0.0489], ["Si", 0.868, 0.624, 0.0503], ["Si", 0.9595, 0.3055, 0.9947], ["Si", 0.2562, 0.9835, 0.9829], ["Si", 0.9719, 0.7723, 0.01], ["Si", 0.2679, 0.479, 0.0026], ["Si", 0.4836, 0.2758, 0.9946], ["Si", 0.7749, 0.9797, 0.0045], ["Si", 0.5579, 0.7249, 0.002], ["Si", 0.7415, 0.4974, 0.0066], ["Si", 0.3751, 0.1557, 0.6731], ["Si", 0.4995, 0.4837, 0.8245], ["O", 0.7641, 0.558, 0.9049], ["O", 0.0687, 0.3552, 0.6963], ["Hf", 0.1831, 0.4206, 0.8222], ["Si", 0.365, 0.3872, 0.5105], ["O", 0.7195, 0.4193, 0.6382], ["O", 0.2437, 0.916, 0.7657], ["O", 0.447, 0.029, 0.679], ["Si", 0.7955, 0.6679, 0.8691], ["O", 0.7618, 0.3899, 0.7313], ["O", 0.653, 0.2699, 0.5779], ["O", 0.8054, 0.6907, 0.6291], ["O", 0.1765, 0.2993, 0.7725], ["O", 0.2246, 0.8754, 0.6734], ["O", 0.092, 0.4985, 0.5838], ["Si", 0.4787, 0.2478, 0.8025], ["Hf", 0.1165, 0.8238, 0.6144], ["O", 0.8907, 0.7583, 0.8931], ["O", 0.1689, 0.238, 0.571], ["O", 0.524, 0.768, 0.636], ["N", 0.6309, 0.5417, 0.5722], ["O", 0.189, 0.3323, 0.8831], ["Si", 0.116, 0.394, 0.9238], ["Hf", 0.3146, 0.731, 0.8003], ["O", 0.4341, 0.9198, 0.4661], ["Hf", 0.0086, 0.6933, 0.792], ["Si", 0.0888, 0.6122, 0.9346], ["O", 0.9827, 0.8496, 0.8228], ["O", 0.2693, 0.9895, 0.5367], ["O", 0.199, 0.0939, 0.9528], ["O", 0.4824, 0.5254, 0.666], ["O", 0.8082, 0.2529, 0.8016], ["Si", 0.9232, 0.0329, 0.6122], ["Si", 0.8678, 0.3454, 0.5105], ["O", 0.8735, 0.8722, 0.9899], ["O", 0.9238, 0.6042, 0.7417], ["O", 0.2807, 0.437, 0.7059], ["N", 0.6765, 0.7249, 0.7835], ["O", 0.7951, 0.9611, 0.8698], ["N", 0.8102, 0.8655, 0.7258], ["Si", 0.1993, 0.8296, 0.7233], ["Si", 0.6786, 0.786, 0.7337], ["Si", 0.573, 0.744, 0.8214], ["Si", 0.8618, 0.4462, 0.9179], ["O", 0.0013, 0.3951, 0.8213], ["O", 0.5306, 0.0119, 0.5466], ["O", 0.5108, 0.0044, 0.8916], ["O", 0.2618, 0.7554, 0.4946], ["Hf", 0.1749, 0.6365, 0.5369], ["O", 0.7908, 0.8019, 0.4919], ["N", 0.0063, 0.5, 0.9073], ["Hf", 0.3934, 0.993, 0.8461], ["Si", 0.5421, 0.3061, 0.8956], ["O", 0.0607, 0.7886, 0.7336], ["O", 0.8134, 0.9773, 0.5819], ["Si", 0.3912, 0.4122, 0.6669], ["O", 0.4856, 0.8646, 0.8117], ["O", 0.3346, 0.1541, 0.6222], ["O", 0.5718, 0.7932, 0.9523], ["O", 0.1585, 0.7046, 0.903], ["Si", 0.7044, 0.4064, 0.584], ["O", 0.4588, 0.2822, 0.6782], ["O", 0.9716, 0.2411, 0.5268], ["O", 0.1118, 0.6156, 0.4625], ["N", 0.3933, 0.379, 0.8096], ["N", 0.6498, 0.7352, 0.8707], ["Hf", 0.2022, 0.1006, 0.7725], ["Hf", 0.5649, 0.6203, 0.9196], ["O", 0.0405, 0.2782, 0.947], ["O", 0.142, 0.1345, 0.4582], ["O", 0.2497, 0.7428, 0.5832], ["N", 0.6311, 0.5899, 0.9818], ["Hf", 0.9221, 0.5931, 0.5928], ["N", 0.8514, 0.4224, 0.5603], ["O", 0.5877, 0.2417, 0.7671], ["Hf", 0.892, 0.7245, 0.6891], ["N", 0.5417, 0.2614, 0.944], ["O", 0.8251, 0.3431, 0.8817], ["N", 0.4584, 0.6322, 0.821], ["O", 0.3706, 0.3758, 0.9901], ["O", 0.3142, 0.7325, 0.7297], ["O", 0.9533, 0.4375, 0.6387], ["O", 0.9817, 0.1791, 0.8571], ["Hf", 0.9014, 0.8796, 0.5349], ["N", 0.2581, 0.173, 0.7106], ["O", 0.8577, 0.6128, 0.8248], ["O", 0.5502, 0.8518, 0.7246], ["Hf", 0.1125, 0.1153, 0.8958], ["Si", 0.308, 0.2714, 0.5907], ["Hf", 0.8421, 0.3129, 0.6729], ["Si", 0.9044, 0.2923, 0.839], ["O", 0.0142, 0.6845, 0.9703], ["O", 0.399, 0.1221, 0.7955], ["N", 0.19, 0.5013, 0.9543], ["N", 0.6394, 0.619, 0.4715], ["O", 0.5291, 0.4515, 0.8805], ["N", 0.1734, 0.6087, 0.807], ["N", 0.7079, 0.6499, 0.704], ["Si", 0.5667, 0.5923, 0.5239], ["Hf", 0.4146, 0.8822, 0.5271], ["O", 0.2596, 0.4818, 0.5253], ["N", 0.0048, 0.7275, 0.5572], ["N", 0.7896, 0.1672, 0.7154], ["O", 0.5423, 0.2254, 0.8521], ["N", 0.3036, 0.869, 0.952], ["Si", 0.1959, 0.3136, 0.7195], ["Hf", 0.7502, 0.5572, 0.7637], ["O", 0.9441, 0.4402, 0.4791], ["N", 0.2891, 0.3976, 0.6248], ["N", 0.5883, 0.1268, 0.4619], ["N", 0.4885, 0.4727, 0.4964], ["Hf", 0.6576, 0.9214, 0.9105], ["Hf", 0.123, 0.0812, 0.5307], ["Si", 0.927, 0.8917, 0.8697], ["O", 0.221, 0.0784, 0.8443], ["O", 0.7092, 0.0214, 0.9597], ["Hf", 0.9012, 0.0211, 0.7158], ["O", 0.9483, 0.9439, 0.6569], ["N", 0.8443, 0.409, 0.9723], ["O", 0.6351, 0.4678, 0.8049], ["N", 0.4046, 0.2773, 0.5473], ["Hf", 0.0015, 0.3119, 0.5865], ["O", 0.3153, 0.3121, 0.4682], ["O", 0.4922, 0.7161, 0.5356], ["Hf", 0.1309, 0.4937, 0.6514], ["Si", 0.7332, 0.2559, 0.756], ["Si", 0.2904, 0.7736, 0.9116], ["O", 0.036, 0.0658, 0.7552], ["Hf", 0.6237, 0.6165, 0.6399], ["N", 0.0506, 0.6688, 0.6491], ["Hf", 0.4297, 0.8517, 0.6796], ["O", 0.2988, 0.8328, 0.8597], ["N", 0.0487, 0.9838, 0.5827], ["N", 0.9977, 0.9801, 0.493], ["Hf", 0.5701, 0.1801, 0.53], ["N", 0.7383, 0.2818, 0.494], ["O", 0.393, 0.663, 0.9135], ["O", 0.028, 0.9589, 0.8992], ["N", 0.9159, 0.1856, 0.6278]]}, "structure_after_r2scan": {"lattice_angstrom": [[10.88, 0.0, 0.0], [0.0, 10.88, 0.0], [0.0, 0.0, 30.791]], "sites_fractional": [["Si", 0.0279, 0.026, 0.4416], ["Si", 0.2376, 0.2354, 0.4333], ["Si", 0.0132, 0.514, 0.4394], ["Si", 0.2241, 0.7206, 0.4441], ["Si", 0.5131, 0.0133, 0.4355], ["Si", 0.7069, 0.2222, 0.4449], ["Si", 0.5353, 0.5187, 0.4451], ["Si", 0.7318, 0.7318, 0.4499], ["Si", 0.1219, 0.3771, 0.3947], ["Si", 0.3745, 0.1209, 0.3923], ["Si", 0.1263, 0.8731, 0.3996], ["Si", 0.3797, 0.6216, 0.4022], ["Si", 0.6258, 0.3731, 0.3982], ["Si", 0.8696, 0.1268, 0.402], ["Si", 0.6335, 0.8709, 0.3988], ["Si", 0.8706, 0.6301, 0.4004], ["Si", 0.9932, 0.2484, 0.3538], ["Si", 0.2475, 0.9943, 0.3519], ["Si", 0.9975, 0.7509, 0.3545], ["Si", 0.2549, 0.502, 0.3538], ["Si", 0.4998, 0.2535, 0.3522], ["Si", 0.7546, 0.998, 0.3542], ["Si", 0.4996, 0.7509, 0.355], ["Si", 0.7514, 0.4999, 0.3543], ["Si", 0.125, 0.125, 0.3092], ["Si", 0.375, 0.375, 0.3092], ["Si", 0.125, 0.625, 0.3092], ["Si", 0.375, 0.875, 0.3092], ["Si", 0.625, 0.125, 0.3092], ["Si", 0.875, 0.375, 0.3092], ["Si", 0.625, 0.625, 0.3092], ["Si", 0.875, 0.875, 0.3092], ["Si", 0.0, 0.0, 0.265], ["Si", 0.25, 0.25, 0.265], ["Si", 0.0, 0.5, 0.265], ["Si", 0.25, 0.75, 0.265], ["Si", 0.5, 0.0, 0.265], ["Si", 0.75, 0.25, 0.265], ["Si", 0.5, 0.5, 0.265], ["Si", 0.75, 0.75, 0.265], ["Si", 0.125, 0.375, 0.2208], ["Si", 0.375, 0.125, 0.2208], ["Si", 0.125, 0.875, 0.2208], ["Si", 0.375, 0.625, 0.2208], ["Si", 0.625, 0.375, 0.2208], ["Si", 0.875, 0.125, 0.2208], ["Si", 0.625, 0.875, 0.2208], ["Si", 0.875, 0.625, 0.2208], ["Si", 0.0, 0.25, 0.1767], ["Si", 0.25, 0.0, 0.1767], ["Si", 0.0, 0.75, 0.1767], ["Si", 0.25, 0.5, 0.1767], ["Si", 0.5, 0.25, 0.1767], ["Si", 0.75, 0.0, 0.1767], ["Si", 0.5, 0.75, 0.1767], ["Si", 0.75, 0.5, 0.1767], ["Si", 0.125, 0.125, 0.1325], ["Si", 0.375, 0.375, 0.1325], ["Si", 0.125, 0.625, 0.1325], ["Si", 0.375, 0.875, 0.1325], ["Si", 0.625, 0.125, 0.1325], ["Si", 0.875, 0.375, 0.1325], ["Si", 0.625, 0.625, 0.1325], ["Si", 0.875, 0.875, 0.1325], ["Si", 0.0029, 0.0068, 0.0862], ["Si", 0.2509, 0.2398, 0.0842], ["Si", 0.0008, 0.5003, 0.0903], ["Si", 0.2501, 0.7542, 0.0857], ["Si", 0.4964, 0.0021, 0.0863], ["Si", 0.7506, 0.2472, 0.0884], ["Si", 0.4972, 0.5034, 0.0876], ["Si", 0.7502, 0.7487, 0.0931], ["Si", 0.1195, 0.3775, 0.0445], ["Si", 0.3771, 0.113, 0.0338], ["Si", 0.1301, 0.8863, 0.0407], ["Si", 0.3809, 0.6355, 0.0393], ["Si", 0.6197, 0.367, 0.0468], ["Si", 0.8796, 0.1376, 0.0397], ["Si", 0.6353, 0.875, 0.0491], ["Si", 0.8684, 0.6234, 0.0502], ["Si", 0.9621, 0.3043, 0.9949], ["Si", 0.2539, 0.9841, 0.9838], ["Si", 0.9718, 0.7714, 0.0107], ["Si", 0.2697, 0.4782, 0.0028], ["Si", 0.4838, 0.275, 0.9955], ["Si", 0.7761, 0.9779, 0.005], ["Si", 0.5591, 0.7228, 0.0029], ["Si", 0.743, 0.4966, 0.0072], ["Si", 0.3635, 0.1475, 0.6742], ["Si", 0.4963, 0.4802, 0.8242], ["O", 0.7625, 0.553, 0.9059], ["O", 0.0558, 0.3504, 0.6986], ["Hf", 0.1836, 0.4179, 0.8221], ["Si", 0.3665, 0.3863, 0.5119], ["O", 0.7245, 0.4172, 0.6388], ["O", 0.2421, 0.9125, 0.7658], ["O", 0.4357, 0.0207, 0.6796], ["Si", 0.7934, 0.6635, 0.8705], ["O", 0.7608, 0.3854, 0.7317], ["O", 0.6581, 0.266, 0.5788], ["O", 0.8036, 0.6842, 0.6303], ["O", 0.1706, 0.2924, 0.7736], ["O", 0.2205, 0.8704, 0.6738], ["O", 0.0925, 0.4992, 0.5843], ["Si", 0.4758, 0.2431, 0.8018], ["Hf", 0.1147, 0.8253, 0.6136], ["O", 0.8888, 0.7545, 0.8944], ["O", 0.1708, 0.2384, 0.5696], ["O", 0.5208, 0.7576, 0.6378], ["N", 0.6313, 0.5374, 0.5729], ["O", 0.1916, 0.3341, 0.8829], ["Si", 0.1178, 0.3948, 0.9237], ["Hf", 0.3133, 0.7285, 0.8008], ["O", 0.44, 0.9174, 0.467], ["Hf", 0.0068, 0.6852, 0.7933], ["Si", 0.0898, 0.6121, 0.9351], ["O", 0.9826, 0.8419, 0.8241], ["O", 0.2715, 0.9899, 0.5348], ["O", 0.1915, 0.0953, 0.9549], ["O", 0.4803, 0.5144, 0.6684], ["O", 0.8087, 0.2525, 0.8023], ["Si", 0.9264, 0.0343, 0.6119], ["Si", 0.8692, 0.3463, 0.5103], ["O", 0.8738, 0.8702, 0.9894], ["O", 0.9229, 0.5977, 0.7428], ["O", 0.27, 0.4295, 0.7069], ["N", 0.6773, 0.7221, 0.7841], ["O", 0.7938, 0.9559, 0.8698], ["N", 0.8082, 0.8608, 0.7246], ["Si", 0.1966, 0.8256, 0.7237], ["Si", 0.677, 0.7811, 0.734], ["Si", 0.5729, 0.7402, 0.8219], ["Si", 0.8636, 0.4437, 0.9187], ["O", 0.0013, 0.3965, 0.821], ["O", 0.5321, 0.012, 0.5469], ["O", 0.513, 0.0017, 0.8916], ["O", 0.2642, 0.7554, 0.4944], ["Hf", 0.1785, 0.6388, 0.537], ["O", 0.7922, 0.8001, 0.4923], ["N", 0.0068, 0.5005, 0.9076], ["Hf", 0.3963, 0.9913, 0.8464], ["Si", 0.5348, 0.302, 0.8961], ["O", 0.0592, 0.7825, 0.7347], ["O", 0.8156, 0.9803, 0.5817], ["Si", 0.3853, 0.4039, 0.669], ["O", 0.4868, 0.8619, 0.8125], ["O", 0.3275, 0.1502, 0.6228], ["O", 0.5712, 0.7894, 0.9525], ["O", 0.1579, 0.7054, 0.9032], ["Si", 0.7075, 0.4031, 0.5846], ["O", 0.4485, 0.2728, 0.681], ["O", 0.9731, 0.2419, 0.5267], ["O", 0.1136, 0.6158, 0.4627], ["N", 0.3911, 0.3753, 0.808], ["N", 0.6484, 0.7292, 0.8713], ["Hf", 0.1951, 0.0945, 0.7754], ["Hf", 0.5622, 0.6162, 0.9207], ["O", 0.0406, 0.2784, 0.946], ["O", 0.1399, 0.1338, 0.4573], ["O", 0.2514, 0.7465, 0.5834], ["N", 0.6309, 0.5879, 0.9825], ["Hf", 0.9221, 0.5927, 0.5928], ["N", 0.8534, 0.422, 0.5604], ["O", 0.5896, 0.2347, 0.7681], ["Hf", 0.8902, 0.7174, 0.6899], ["N", 0.5432, 0.2594, 0.9447], ["O", 0.8301, 0.3402, 0.8823], ["N", 0.4571, 0.6292, 0.8206], ["O", 0.3716, 0.3754, 0.9891], ["O", 0.3123, 0.7285, 0.7298], ["O", 0.9549, 0.4367, 0.6385], ["O", 0.9873, 0.1782, 0.8555], ["Hf", 0.9017, 0.8804, 0.5346], ["N", 0.2448, 0.1649, 0.7109], ["O", 0.8551, 0.6087, 0.8262], ["O", 0.5487, 0.8471, 0.725], ["Hf", 0.1109, 0.1129, 0.8971], ["Si", 0.3078, 0.2694, 0.5912], ["Hf", 0.8515, 0.3112, 0.6742], ["Si", 0.9067, 0.2917, 0.8391], ["O", 0.0169, 0.6849, 0.9708], ["O", 0.397, 0.1171, 0.7945], ["N", 0.1917, 0.5016, 0.9544], ["N", 0.6394, 0.6184, 0.4715], ["O", 0.5229, 0.4477, 0.8802], ["N", 0.1741, 0.6052, 0.8069], ["N", 0.7056, 0.644, 0.7052], ["Si", 0.568, 0.5897, 0.5238], ["Hf", 0.4175, 0.8814, 0.5275], ["O", 0.2642, 0.4839, 0.5274], ["N", 0.0071, 0.7294, 0.5588], ["N", 0.7952, 0.1635, 0.7166], ["O", 0.5331, 0.2211, 0.8524], ["N", 0.3034, 0.8771, 0.9497], ["Si", 0.1845, 0.3053, 0.7203], ["Hf", 0.7492, 0.5516, 0.7646], ["O", 0.9465, 0.4427, 0.4798], ["N", 0.285, 0.3928, 0.6263], ["N", 0.5903, 0.1266, 0.4625], ["N", 0.4899, 0.4701, 0.4964], ["Hf", 0.6571, 0.918, 0.9118], ["Hf", 0.1254, 0.0815, 0.5297], ["Si", 0.9254, 0.8869, 0.8704], ["O", 0.2225, 0.0757, 0.8459], ["O", 0.7099, 0.0186, 0.9598], ["Hf", 0.9018, 0.0148, 0.7154], ["O", 0.9514, 0.9432, 0.6561], ["N", 0.8467, 0.4072, 0.973], ["O", 0.6324, 0.4643, 0.8052], ["N", 0.4084, 0.2784, 0.5493], ["Hf", 0.0057, 0.3132, 0.5858], ["O", 0.3102, 0.3084, 0.4712], ["O", 0.4948, 0.7139, 0.5363], ["Hf", 0.1283, 0.4945, 0.6525], ["Si", 0.7345, 0.2515, 0.7565], ["Si", 0.2895, 0.7755, 0.9113], ["O", 0.0309, 0.0552, 0.7577], ["Hf", 0.6214, 0.6072, 0.6411], ["N", 0.0489, 0.6677, 0.6493], ["Hf", 0.4262, 0.8432, 0.6809], ["O", 0.2984, 0.8318, 0.859], ["N", 0.0516, 0.9866, 0.5824], ["N", 0.9993, 0.978, 0.4928], ["Hf", 0.5731, 0.1799, 0.5303], ["N", 0.7395, 0.2833, 0.4941], ["O", 0.3922, 0.6645, 0.913], ["O", 0.0254, 0.9577, 0.8995], ["N", 0.921, 0.1864, 0.6283]]}, "definitions": "The barrier for holes is the channel's valence edge less the insulator's, and that for electrons is the insulator's conduction edge less the channel's. By our own rule, the glass's valence edge passes over one filled level for every 20 anions, which in oxides usually puts it 0.2 to 0.7 eV under the highest, and with nitrogen can put it further. Its conduction edge passes over up to as many empty levels that are spread over fewer than ten atoms.", "run_times": ["r²SCAN and HSE06 on the channel's crystal in our DFT code (8 atoms): 26 s on 16 vCPUs (Intel Xeon).", "melt, quench and vibrations of the glass with PET-MAD, 6 runs (115 atoms): 854 to 1,051 s each on 4 vCPUs (Intel Xeon).", "r²SCAN relaxation of the glass in our DFT code, 6 runs (115 atoms): 236 to 653 s each on 16 vCPUs (AMD EPYC, Intel Xeon).", "levels of the glass in our DFT code, once with HSE06 and twice with dielectric-dependent PBE0, 6 runs (115 atoms): 371 to 862 s each on 16 vCPUs (AMD EPYC, Intel Xeon).", "melt and quench of the insulator on the channel with PET-MAD, 10 runs (228 atoms): 1,115 to 1,429 s each on 16 vCPUs (AMD EPYC).", "r²SCAN relaxation of the stack in our DFT code, 10 runs (228 atoms): 126 to 546 s each on 16 vCPUs (AMD EPYC, Intel Xeon)."]}